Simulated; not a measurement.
{"formula": "CrPSe4", "space_group": "C2/m", "property": "refractive index and optical absorption", "method": {"name": "r²SCAN+rVV10 by independent particles, moved to HSE06's gap, without excitons, local fields, phonons or spin–orbit coupling", "program": "dft", "known_error": "We have no test on magnets, and in our tests on 54 other crystals with direct gaps over 1.2 eV, it missed the refractive index measured below the gap by 3% on average."}, "notes": ["In a magnet one shift for all transitions is crude, and those within an ion's own shell, which colour many such crystals, are missing. Local fields would lower the index and the absorption most for light polarised perpendicular to its layers. In our tests on four layered semiconductors, that index less the one within the layers was 0.2 to 0.6 too high, so a large birefringence may be half the real one, and a small one many times too small or of the wrong sign.", "HSE06 can open a false gap in a magnetic chalcogenide, pnictide or intermetallic compound of V, Cr, Fe, Co or Ni that is really a metal, or make a real gap far too wide: in one of our tests three times the measured one.", "The onsets share the error of HSE06's gap. In our tests on 44 magnetic insulators of 3d metals, HSE06 missed the measured gap, mostly an edge of absorption, by 0.7 eV on average, and was usually too wide.", "The remaining notes are on the crystal's structure and ground state.", "Without a U, the gap in r²SCAN+rVV10 of a compound with moments on an open d shell can be several times too narrow.", "r²SCAN+rVV10 can choose the wrong magnetic order, or give one to a crystal that really has none."], "values": {"refractive_index_at_long_wavelengths": 2.94, "electronic_permittivity": 8.67, "refractive_index_at_589_nm": 3.64, "refractive_index_at_589_nm_by_polarisation": {"along c": 2.96, "along b": 3.88, "along a": 4.0}, "birefringence_at_long_wavelengths": 0.509, "birefringence_at_589_nm": 1.041, "abbe_number": null, "onset_of_direct_absorption_at_1_per_μm_eV": 1.6, "onset_above_band_gap_eV": 0.33, "onset_of_direct_absorption_at_10_per_μm_eV": 2.21, "direct_absorption_at_589_nm_per_μm": 5.8, "efficiency_of_an_ideal_solar_cell_0.5_μm_thick_by_direct_absorption_percent": 23.5}, "structure": {"cell": {"a": 11.559, "b": 7.596, "c": 6.42, "beta": 91.39}, "sites": [["Cr", "4g", 0, 0.2457, 0], ["P", "4i", 0.2046, 0, 0.8396], ["Se", "4i", 0.1255, 0, 0.1568], ["Se", "4i", 0.3989, 0, 0.8004], ["Se", "8j", 0.1345, 0.2401, 0.6979]], "relaxed_in": "r²SCAN+rVV10", "starting_structure": "a calculated one, made by putting other elements into a structure from the Materials Project or the Crystallography Open Database and relaxing it with the learned potential PET-OMat"}, "ground_state": {"method": "r²SCAN+rVV10", "program": "dft", "energy_above_hull_meV_per_atom": 0, "magnetic_order": "antiferromagnetic"}, "notes_on_the_results": {"notes": ["Every transition is moved up by 0.63 eV, which makes the least direct gap 1.27 eV, as in HSE06. That is also its band gap.", "The transition across r²SCAN+rVV10's least direct gap is forbidden or nearly so: its Kane energy 2|p|²/m is under 0.01 eV. The first transition at that point whose mean Kane energy is 1 eV or more lies 0.71 eV higher.", "Direct absorption that is under 1 per μm, but can still matter in a thick piece, begins at the least direct gap of 1.27 eV.", "Some polarisation reaches 1 per μm at 1.56 eV, and at 1.79 eV all of them do, a spread of 0.23 eV. The first polarisation lies at 36° from c and the last at 17° from c, 53° apart.", "Up to 8 eV, the mean ε₂, smoothed, has peaks of 6.9 at 2.8 eV and 10 at 4.3 eV.", "Light of 589 nm lies above the direct gap, so the index there is the real part of a complex one, which we haven't tested and which can change fast with the wavelength. The mean index doesn't rise from 656 nm to 486, where it is 3.41 and 3.33, so it has no Abbe number.", "Sunlight (AM1.5G) offers 36.8 mA/cm² above the band gap of 1.27 eV, of which a film 500 nm thick on a mirror, with no reflection at its front, absorbs 26.4. With only the radiative loss of a perfect absorber with that gap, a film's efficiency would be 23.5%."]}, "run_times": {"this_property": ["HSE06 single point with band energies (24 atoms, 18 k-points, bands at 4 k-points, spin-polarised): 68 s on 32 vCPUs (AMD EPYC).", "r²SCAN+rVV10 single point with independent-particle optics, 2 runs (24 atoms, 98 k-points, spin-polarised): 71 s (1 k-point for the optics, 55 empty bands) and 65 min (124 empty bands) on 16 vCPUs (AMD EPYC).", "Together these used 18 vCPU-hours."]}}